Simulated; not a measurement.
{"formula": "Rb3Ag2F6", "space_group": "I4/mmm", "property": "plasma frequency and Fermi velocity", "method": {"name": "r²SCAN", "program": "The DFT code and BoltzTraP2 26.3.1", "known_error": "In our tests on 28 metals, its plasma frequencies missed the measured ones by 13% in the median and were mostly too high, most of all in the magnets Fe and FeSn, at 1.7 and 2.6 times the measured."}, "notes": ["BoltzTraP2 interpolated the bands from 244 irreducible k-points. The sums over the Fermi surface are at 300 K, without spin–orbit coupling. The plasma frequency is Drude's, unscreened. All electrons are taken to have one mean free path λ, which isn't calculated. Correlations that make electrons heavier are left out."], "caution": "Some of these results are doubtful; see the notes after them.", "values": {"plasma_frequency_eV": 2.06, "rms_fermi_velocity_1e5_m_per_s": 4.54, "resistivity_times_mean_free_path_1e-16_ohm_m2": 52.9, "lowest_plasma_frequency_eV": 0.01, "highest_plasma_frequency_eV": 2.52, "resistivity_times_mean_free_path_along_best_axis_1e-16_ohm_m2": 35.2, "resistivity_times_mean_free_path_along_worst_axis_1e-16_ohm_m2": null}, "structure": {"cell": {"a": 4.345, "c": 22.293}, "sites": [["Rb", "2a", 0, 0, 0], ["Rb", "4e", 0, 0, 0.1838], ["Ag", "4e", 0, 0, 0.4091], ["F", "4e", 0, 0, 0.3046], ["F", "8g", 0, 0.5, 0.0821]], "relaxed_in": "r²SCAN", "starting_structure": "a calculated one from the Alexandria database"}, "ground_state": {"method": "r²SCAN", "program": "dft", "energy_above_hull_meV_per_atom": 13, "magnetic_order": "none"}, "notes_on_the_results": {"notes": ["The plasma frequency is 2.52 eV in the ab plane and 0.01 along c, with a root mean square of 2.06. On their own k-mesh, these sums have 0.15 states per eV and atom at the Fermi level.", "The resistivity times λ is 35.2 × 10⁻¹⁶ Ω m² in the ab plane and over 100000 along c, with a harmonic mean of 52.9. A product of over 999 isn't given as a value, since it is only rough, and the k-mesh's noise can make it far too low.", "A plasma frequency under 0.2 eV may be mostly the k-mesh's noise.", "The remaining notes are on the crystal's structure and ground state.", "By the formula's charges, there are holes on its Ag or its anions, which r²SCAN may spread too far. So the real crystal may have moments or a gap, as most other salts with such holes do in our calculations."]}, "run_times": {"this_property": ["r²SCAN single point with band energies (11 atoms, 243 k-points, bands at 60 k-points): 25 s on 4 vCPUs (Intel Xeon).", "r²SCAN single point with band energies, 4 runs (11 atoms, 243 k-points): from 6 s (bands at 108 k-points) to 17 s (bands at 320 k-points) on 16 vCPUs (Intel Xeon), summing to 49 s.", "BoltzTraP2, band interpolation and Boltzmann transport, 3 runs (11 atoms, 2 bands): from 3 s (60 irreducible k-points) to 3 s (244 irreducible k-points) on 4 vCPUs (AMD EPYC), summing to 9 s.", "Together these used 15 vCPU-minutes."]}}